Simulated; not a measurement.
{"formula": "Y3Ni6Si2", "space_group": "Im-3m", "property": "Bader charges", "method": {"name": "r²SCAN, with Bader's analysis of the density", "program": "our DFT code", "known_error": "In our tests on over 100 crystals, our DFT code's and VASP's mean charges of an element differed by 0.01 e in the median, and by about 0.3 e at most, in perchlorates, where our DFT code's match a calculation with all the electrons."}, "notes": ["A Bader charge is not an oxidation state: in a salt it's usually smaller, and in an alloy it also counts how the atoms share the space.", "Our own script averages the atoms' charges, and gives any maximum of the density on a bond between two like atoms of a non-metal or metalloid to those atoms.", "Electrons between the atoms, as in an electride, count as an atom's unless the density has a maximum there."], "structure": {"cell": {"a": 8.73}, "sites": [["Y", "12e", 0.2877, 0, 0], ["Ni", "24h", 0, 0.3293, 0.3293], ["Si", "8c", 0.25, 0.25, 0.25]], "relaxed_in": "r²SCAN", "starting_structure": "a calculated one from the Materials Project"}, "values": {"mean_charges_e": {"Y": 1.52, "Ni": -0.56, "Si": -0.49}, "mean_basin_volumes_Å3": {"Y": 15.4, "Ni": 13.9, "Si": 17.2}, "electrons_outside_the_atoms_per_formula_unit": 0.25}, "ground_state": {"method": "r²SCAN", "program": "our DFT code", "energy_above_hull_meV_per_atom": 0, "magnetic_order": "none"}, "notes_on_the_results": {"notes": ["The density has maxima away from the nuclei, whose 0.25 electrons per formula unit belong to no atom."]}, "run_times": {"this_property": ["Our DFT code, r²SCAN single point with Bader charges (22 atoms, 7×7×7 k-mesh): 51 s on 4 vCPUs (Intel Xeon)."]}}